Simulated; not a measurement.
{"material": "amorphous Sb₅₇S₄₃", "family": "selector and phase-change alloys", "design": {"base": "Sb", "second": "S", "second_percent": 43, "third": null, "third_percent": 0, "fourth": null, "fourth_percent": 0}, "nominal_atomic_percent": {"S": 43.0, "Sb": 57.0}, "method": "One cell of this glass, which learned potentials quenched from the melt and DFT then relaxed. One cell's values scatter about the glass's. The melts were cooled under a load, which was chosen to bring six trial glasses near their measured densities. So fast a quench leaves more disorder than a real glass has, and the composition may really crystallise or unmix. VASP then calculated the cells in r²SCAN+rVV10 at one k-point, without spin. A cell counts as relaxed if no force is over 0.15 eV/Å. A learned potential proposes how the ions follow a strain or a field, and directions in which it slides are pinned. That can leave one cell's modulus a fifth too high. The moduli are Voigt's averages, an upper bound. Neighbours are counted within 0.4 Å of the sum of their covalent radii but not across four-membered rings, and their means are over the atoms. The mean bond length averages each kind of bond's median. The formation energy is from the elements' crystals and molecules, whose runs had their own cutoff and k-meshes, with no correction. The electrons' responses are plain r²SCAN's. The spectrum is of independent electrons on a finer mesh, with the empty bands raised by HSE06's shift. Tauc's line is fitted where α is 100,000 to 400,000 per cm. The index is at 1550 nm, from that spectrum alone. The index leaves out the defects' absorption, below the Tauc gap or under 0.25 eV in r²SCAN. A nearly gapless cell's index can be a fifth from the others'.", "check_against_measurements": {"summary": "Against measurements on chalcogenide films and glasses, this method's mean error, and its root-mean-square error in a change, were: density 3% low and 4% (32 cases, and 1 with no value); Young's modulus 14% low and 20% (32 cases); index 7% high and 11% (18 cases); dielectric constant κ 4% high and 24% (8 cases, and 2 with no value); Tauc gap 22% low and 29% (27 cases). Over amorphous materials of all sorts, they were 1% high and 2% for 50 bond lengths, and 1% high and 13% for 53 coordination numbers. Between like materials the Tauc gap did no better than predicting no change. There were too few cases to judge dielectric constant κ. No formation energy or thermal conductivity was compared.", "properties": {"density": {"bar": "met", "least_change_taken_as_resolved": "10%"}, "Young's modulus": {"bar": "missed, with an error in a change of 20%, against a bar of 13% and 44% for predicting no change", "least_change_taken_as_resolved": "22%"}, "refractive index": {"bar": "missed, with an error in a change of 11%, against a bar of 3.5% and 22% for predicting no change", "least_change_taken_as_resolved": "13%"}, "mean bond length": {"bar": "missed, with an error in a change of 2.7% among films, against a bar of 2% and 22% for predicting no change", "least_change_taken_as_resolved": "4%"}, "mean coordination number": {"bar": "missed, with an error in a change of 13% (15% among films), against a bar of 10% and 69% for predicting no change", "least_change_taken_as_resolved": "17%"}}, "failed": {"Tauc gap, between like materials": "an error in a change of 29%, against a bar of 9% and 24% for predicting no change"}}, "atoms_in_the_cell": {"S": 44, "Sb": 58}, "density_g_per_cm3": 4.747, "youngs_modulus_gpa": 25.754, "mean_coordination": 2.686, "mean_bond_length_angstrom": 2.635, "formation_energy_ev_per_atom": -0.093, "static_dielectric_constant": 24.342, "refractive_index": 4.051, "tauc_gap_ev": 0.725, "bulk_modulus_gpa": 19.323, "shear_modulus_gpa": 10.077, "electronic_dielectric_constant": 13.433, "hse06_gap_between_levels_at_gamma_ev": 0.892, "failures": [], "structure_from_the_learned_potential": {"cubic_cell_side_angstrom": 14.332, "positions_angstrom": {"S": [[3.112, 7.626, 8.705], [3.03, 13.983, 6.932], [10.944, 5.97, 0.455], [11.523, 3.612, 2.931], [7.145, 8.131, 2.453], [1.661, 11.45, 12.908], [4.251, 1.947, 12.791], [5.31, 14.154, 9.963], [1.246, 9.511, 5.603], [3.76, 7.277, 1.045], [6.944, 13.916, 5.988], [12.145, 5.25, 5.754], [12.664, 4.1, 12.538], [12.037, 10.172, 4.515], [5.076, 3.476, 7.049], [1.895, 14.291, 10.561], [11.943, 1.943, 6.686], [12.629, 0.444, 3.523], [13.167, 13.621, 14.224], [2.005, 11.045, 8.844], [11.343, 7.68, 9.046], [9.73, 12.825, 0.985], [9.298, 1.408, 4.505], [6.777, 0.745, 1.037], [14.059, 9.078, 10.939], [6.843, 7.637, 10.947], [8.123, 10.64, 5.723], [0.942, 2.393, 8.259], [1.246, 5.911, 6.144], [0.223, 6.573, 13.665], [1.937, 2.181, 4.586], [3.606, 4.3, 10.308], [8.092, 3.903, 2.181], [3.638, 13.411, 3.505], [9.443, 7.572, 5.872], [8.871, 10.217, 9.137], [4.431, 3.212, 1.984], [13.096, 11.16, 7.902], [10.625, 12.949, 6.499], [4.912, 12.946, 13.409], [6.318, 11.748, 2.193], [6.713, 5.894, 13.981], [1.026, 2.28, 0.477], [0.518, 11.43, 2.625]], "Sb": [[4.239, 11.316, 0.891], [10.69, 1.348, 2.381], [8.203, 0.267, 12.113], [1.245, 14.135, 0.283], [7.054, 2.318, 3.734], [2.952, 8.582, 3.087], [13.769, 6.978, 2.815], [9.301, 4.44, 11.411], [9.989, 12.477, 12.873], [0.379, 8.768, 0.718], [7.091, 2.925, 10.392], [4.37, 0.851, 0.692], [5.688, 9.091, 4.202], [10.998, 3.47, 9.244], [13.095, 4.781, 0.603], [7.033, 12.272, 9.648], [14.164, 5.567, 9.473], [13.616, 0.562, 7.872], [5.622, 4.934, 8.992], [5.053, 8.935, 13.807], [5.914, 6.021, 1.867], [1.15, 13.852, 3.206], [12.212, 9.86, 14.087], [7.756, 10.549, 13.007], [0.177, 3.037, 10.823], [7.294, 8.335, 8.638], [10.088, 5.614, 4.429], [8.663, 2.106, 8.151], [8.878, 12.979, 4.75], [3.881, 9.762, 9.804], [9.8, 2.358, 13.314], [9.418, 6.435, 8.05], [2.344, 6.399, 10.65], [13.108, 2.987, 4.773], [2.212, 3.792, 2.752], [2.398, 3.479, 13.057], [5.439, 6.79, 5.967], [6.199, 11.73, 6.86], [3.083, 6.058, 4.53], [13.64, 11.334, 12.022], [12.781, 6.585, 11.772], [8.839, 7.901, 12.45], [11.0, 7.541, 2.376], [4.057, 0.909, 5.089], [13.804, 7.574, 5.63], [7.136, 4.386, 5.92], [2.536, 9.102, 12.344], [3.21, 1.235, 8.856], [7.166, 3.11, 14.313], [3.677, 12.692, 11.159], [10.775, 10.466, 6.734], [8.386, 10.597, 1.502], [12.368, 12.066, 1.7], [12.26, 1.119, 10.404], [0.32, 9.293, 8.428], [9.427, 14.012, 9.57], [10.594, 9.386, 10.685], [14.05, 11.415, 5.222]]}}, "structure_relaxed_by_dft": {"cubic_cell_side_angstrom": 14.364, "positions_angstrom": {"S": [[3.245, 7.85, 8.913], [2.664, 14.269, 6.6], [11.006, 5.986, 0.548], [11.971, 3.624, 3.143], [7.356, 8.197, 2.543], [1.689, 11.513, 12.901], [4.032, 1.758, 13.036], [5.173, 0.19, 9.386], [1.532, 9.633, 5.664], [3.581, 6.581, 1.132], [7.001, 14.01, 5.796], [12.129, 5.48, 6.015], [12.465, 4.267, 12.487], [12.22, 10.08, 4.755], [5.009, 3.521, 6.963], [1.599, 0.177, 10.064], [11.846, 1.929, 6.402], [12.722, 0.062, 3.457], [13.123, 13.496, 14.22], [3.074, 11.486, 9.196], [11.303, 7.757, 8.941], [9.87, 12.99, 0.97], [9.422, 1.252, 4.23], [6.876, 0.654, 1.188], [14.358, 8.972, 10.955], [6.877, 7.476, 10.888], [7.96, 10.658, 5.956], [0.577, 2.638, 7.896], [1.474, 6.004, 6.491], [0.225, 6.663, 13.636], [1.76, 2.047, 3.633], [3.547, 4.367, 10.336], [8.123, 3.856, 2.085], [3.659, 13.396, 3.481], [9.448, 7.591, 5.803], [8.87, 10.355, 9.593], [4.758, 3.401, 2.123], [13.209, 11.307, 8.085], [10.69, 13.024, 6.529], [4.668, 12.839, 14.034], [6.661, 11.779, 2.521], [6.628, 5.633, 13.929], [0.358, 2.127, 14.339], [0.476, 11.186, 2.528]], "Sb": [[4.474, 11.215, 1.471], [11.09, 1.43, 2.322], [7.915, 0.173, 12.082], [1.108, 14.168, 0.177], [7.153, 2.138, 3.596], [3.014, 8.054, 3.11], [13.88, 6.989, 2.958], [9.29, 4.308, 11.337], [9.753, 12.497, 12.941], [0.329, 8.915, 0.978], [6.895, 2.988, 10.432], [4.396, 0.618, 0.924], [5.684, 8.998, 4.163], [10.825, 3.464, 9.001], [13.267, 4.986, 0.697], [6.632, 12.52, 9.437], [14.19, 5.63, 9.458], [13.483, 0.629, 7.741], [5.482, 5.007, 8.947], [5.291, 9.102, 14.081], [6.006, 5.683, 1.873], [1.056, 14.024, 3.129], [12.214, 9.757, 14.121], [7.916, 10.191, 13.358], [14.216, 3.18, 11.028], [7.322, 8.652, 8.716], [10.156, 5.561, 4.511], [8.407, 2.056, 8.176], [8.927, 12.809, 4.796], [4.344, 9.666, 10.244], [9.773, 2.149, 13.147], [9.291, 6.613, 8.031], [2.293, 6.466, 10.736], [13.371, 3.467, 5.239], [2.491, 4.316, 1.917], [2.301, 3.435, 13.432], [5.685, 6.83, 6.035], [5.964, 11.924, 6.638], [3.289, 5.752, 4.855], [13.714, 11.156, 12.047], [12.88, 6.724, 11.767], [8.829, 7.457, 12.429], [11.068, 7.485, 2.512], [3.786, 1.113, 4.791], [14.161, 7.801, 6.021], [7.156, 4.287, 5.914], [2.759, 9.262, 12.709], [2.799, 1.586, 8.42], [7.171, 2.942, 14.25], [3.577, 13.296, 10.859], [11.094, 10.6, 6.965], [8.533, 10.374, 1.849], [12.206, 12.012, 1.665], [12.154, 1.278, 10.272], [0.55, 9.507, 8.457], [9.135, 13.945, 9.522], [10.627, 9.147, 10.85], [14.284, 11.42, 4.975]]}}, "run_times": ["melt and quench on a learned NEP in LAMMPS, and an anneal on PET-MAD-S 1.6, 6 runs (98 to 102 atoms): 1,175 to 1,272 s each on 4 vCPUs (AMD EPYC).", "r²SCAN+rVV10 relaxation in VASP, 6 runs (98 to 102 atoms): 535 to 1,653 s each on 16 vCPUs (AMD EPYC, Intel Xeon).", "r²SCAN response to a field in VASP, with no result, 2 runs: 93 to 10,488 s each on 16 vCPUs (AMD EPYC).", "r²SCAN+rVV10 elastic constants in VASP, 6 runs (98 to 102 atoms): 758 to 1,712 s each on 16 vCPUs (AMD EPYC, Intel Xeon).", "HSE06 levels in VASP, 4 runs (98 to 102 atoms): 199 to 247 s each on 16 vCPUs (AMD EPYC, Intel Xeon).", "r²SCAN optical spectrum in VASP, 4 runs (98 to 102 atoms): 400 to 826 s each on 16 vCPUs (Intel Xeon).", "r²SCAN response to a field in VASP, 2 runs (102 atoms): 2,632 to 3,773 s each on 16 vCPUs (AMD EPYC).", "r²SCAN+rVV10 force constants in VASP, 2 runs (102 atoms): 522 to 708 s each on 16 vCPUs (AMD EPYC)."]}